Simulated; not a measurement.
{"formula": "CdI", "space_group": "P-3m1", "property": "effective masses", "method": {"name": "r²SCAN+rVV10 without spin–orbit coupling or phonons, as the bare bands' conductivity masses, averaged over each edge's carriers at 300 K", "program": "The DFT code and BoltzTraP2 26.3.1", "known_error": "In our tests against HSE06 with spin–orbit coupling, r²SCAN's mean masses were 8% off for the electrons of 12 semiconductors and 13% off for the holes of nine, which were mostly too light."}, "notes": ["A carrier's mass is the harmonic mean over directions.", "The distance to the next band is the least at one k-point, among the states within 0.1 eV of the edge.", "Spin–orbit coupling on its heavy atoms can change the masses markedly.", "The remaining notes are on the crystal's structure and ground state.", "The gap of a halide in r²SCAN+rVV10 is typically 25 to 35% too narrow, by our tests.", "With spin–orbit coupling a gap in r²SCAN+rVV10 is usually too narrow, so it needn't be nearer the real one than the gap without."], "values": {"electron_mass_mₑ": 0.23, "electron_masses_by_direction_mₑ": {"in the ab plane": 0.25, "along c": 0.2}, "electron_density_of_states_mass_mₑ": 0.23, "effective_density_of_conduction_states_at_300_K_per_cm3": 2.7e+18, "conduction_bottom_at": "A", "distance_to_the_next_conduction_band_eV": 1.87, "hole_mass_mₑ": 0.71, "hole_masses_by_direction_mₑ": {"in the ab plane": 5.1, "along c": 0.26}, "hole_density_of_states_mass_mₑ": 2.4, "effective_density_of_valence_states_at_300_K_per_cm3": 9.5e+19, "valence_top_at": "A", "distance_to_the_next_valence_band_eV": 0.84}, "structure": {"cell": {"a": 4.26, "c": 9.432}, "sites": [["Cd", "2c", 0, 0, 0.1408], ["I", "2d", "1/3", "2/3", 0.3162]], "relaxed_in": "r²SCAN+rVV10", "starting_structure": "a calculated one from the Alexandria database"}, "ground_state": {"method": "r²SCAN+rVV10", "program": "dft", "energy_above_hull_meV_per_atom": 57, "magnetic_order": "none"}, "notes_on_the_results": {"notes": ["The remaining notes are on the crystal's structure and ground state.", "The crystal's relaxation began in space group C2/m with 4 atoms in the primitive cell, and ended within 0.03 Å of the higher symmetry of space group P-3m1."]}, "run_times": {"this_property": ["r²SCAN+rVV10 single point with band energies (4 atoms, 64 k-points, bands at 107 k-points): 21 s on 4 vCPUs (Intel Xeon).", "r²SCAN+rVV10 single point with band energies, 4 runs (4 atoms, 64 k-points): from 6 s (bands at 320 k-points) to 8 s (bands at 261 k-points) on 16 vCPUs (Intel Xeon), summing to 28 s.", "BoltzTraP2, band interpolation and Boltzmann transport (4 atoms, 2 bands, 613 irreducible k-points): 6 s on 4 vCPUs (AMD EPYC).", "Together these used 9.3 vCPU-minutes."]}}